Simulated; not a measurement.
{"step": "Sc(Me-amd)3* → Sc(Me-amd)2* + Me-amd*", "covered_by": "CH3*, 14 in the cell, or 6.9 a nm²", "abbreviations": {"Me-amd": "N,N'-dimethylacetamidinate, C4H9N2"}, "face": "Al₃Sc(111)", "about": "Part of a network of reactions for the thermal atomic layer deposition of Al3Sc on itself. The slab was cut from the crystal at rev-vdW-DF2's lattice (a = 4.094 Å), and is 7.3 Å thick, with its lowest 50% of atoms held and Al and Sc outermost. In rev-vdW-DF2 it had the lowest surface energy of 9 endings of 5 low-index faces that aren't polar, each in its smallest cell, at chemical potentials midway between those of the film's equilibria with its two neighbouring solids. In rev-vdW-DF2's tests of this slab with Cl, CO and an adatom, a finer k-mesh than the energies' moved an energy of adsorption by up to 0.03 eV (2.3%), a wider cell (where the site was the same) by 0.04 eV (2.8%), and more held layers by 0.11 eV (7.6%), where the percentages are of those energies' mean size.", "method": "Plane-wave PAW DFT in our DFT code. rev-vdW-DF2 made the structures and vibrations, from starts that learned potentials proposed, and r²SCAN+rVV10, optB88-vdW and RPBE are single points on those structures. optB88-vdW is close kin to rev-vdW-DF2, so their agreement shows little. RPBE has no dispersion, so it binds large fragments too weakly, to the slab and to each other. A star marks what is adsorbed. Energies are electronic, with no zero-point energy unless they say so. PET-MAD ran with D3 dispersion. The slab is Al84Sc28, with its lowest 56 atoms held, in a cell of 2.03 nm² by 30 Å, with a dipole correction. Its k-mesh is 2×2 shifted for structures and 2×2 shifted for energies, which are extrapolated from a Gaussian smearing of 0.2 eV. Each energy had a search for lower electronic states. rev-vdW-DF2's also tested for a magnet, and the other methods have spin only where it found one. In a bond or a structure the slab's atoms are marked (s) and the layer's (l), and z is from the slab's highest atom under the layer alone. Atoms count as bonded within 1.22 times the sum of their covalent radii plus 0.1 Å, and hollows of different stacking aren't told apart. Wavenumbers are with the slab held still, so by the reduced mass the stretch of a bond to one of its atoms is too low, by up to about half where that atom is much the lighter. The layer is held still too, so the stretch of a heavy atom's bond to one of its light atoms can be several times too low. The layer's copies are spectators, and whatever the equation names is added to them. Every structure has that same count, which stay whole on the slab but are arranged anew, and its energy is taken against the layer alone, as its own search arranged it, which needn't be the lowest way. What is added can squeeze the spectators into the rest of a small cell, which can cost more than on a wide face at this coverage. Only a metal atom that is added, bare or in a complex, may bond to spectators, and not if one of its ligands is their like. Any other bond to one counts as another species, and so as another step. Whether such a layer would form, or last at a process's temperature, isn't tested here. Each reactant and product is at its lowest found, in a cell of its own with the whole layer. But Sc(Me-amd)3* was sought by landing the free molecule, so a lower form may lie behind a barrier. A path may pass through such a form, and the values still count from the given one.", "the_layer_alone_in_rev-vdW-DF2": {"copies_by_their_bonds": {"C to 1 Al and 1 Sc": 14}}, "search": "The learned potential PET-MAD began 32 scans, tried tops in 112 further arrangements of the spectators, and refined the lowest. DFT tried 3 of its lowest paths, and a lower one may exist. Moves between sites, of the spectators too, are taken to be faster than the step.", "known_errors": ["Against 15 barriers of small molecules on Ru, Rh, Ir and NiAl, derived from measurements (three are those of functionals that match molecular beams, one of them RPBE), the mean absolute error was 0.41 eV (46% of the mean size) in rev-vdW-DF2, 0.50 (55%) in r²SCAN+rVV10, 0.35 (39%) in optB88-vdW and 0.16 (18%) in RPBE. On average rev-vdW-DF2 put the 7 from the gas 0.56 eV (77%) too low, the 5 splittings on the surface 0.29 eV (31%) too low and the 3 recombinations 0.28 eV (22%) too high. In rev-vdW-DF2, 29 differences between them of over 0.2 eV (0.87 on average) were 58% off, and 86% had the right sign. So rev-vdW-DF2 missed our pass mark (0.2 eV and 25%, with differences under 50% off and 85% right in sign). RPBE met it. Trends between faces are barely tested. No measured case had a halogen, a precursor or a large ligand, or was on Mo or a silicide.", "In all 26 whole reactions that were checked against tabulated enthalpies (of metal halides, carbonyls and RuO₄), all four methods put the way from the gaseous precursor to the film too far uphill, by a mean 1.6 to 1.9 eV a molecule (47% to 57% of the mean size). Their spread doesn't show this error, and how it's shared among the steps is unknown.", "That check is of clean faces. Among spectators only two values were checked, water's binding among O on Ru and CO's barrier to burning among O on Rh (with 0.44 of a layer, against the measured 0.5), and the mean absolute error was 0.18 eV (20% of the mean size) in rev-vdW-DF2, 0.33 (37%) in r²SCAN+rVV10, 0.18 (21%) in optB88-vdW and 0.27 (30%) in RPBE. These are too few for a pass.", "A lower arrangement may exist. A fragment that is no step's reactant has seldom had such a start.", "Of 161 random states and tops on covered faces, a search twice as long from another seed found one lower by over 0.1 eV for 29 (18%), by 1.12 eV at most, and only a higher one for 25. It found one for 1 of the 2 that had none.", "In 14 random cases with no spin in the narrower cells, VASP's r²SCAN+rVV10 gave the saddles' heights over their two ends within 0.008 eV of this program's on average (1.0% of their mean size), and 0.04 eV at worst."], "outcome": "On the lowest proposed path DFT found no saddle, and its products relaxed straight back to the reactants. The path may rise further, so the barrier is a lower bound for it. The top is no stationary point: DFT relaxed it with its reacting coordinates held where PET-MAD's path was highest, and with springs on any other bond within the adsorbate that was about to part.", "top_above_the_reactants_eV": {"covered": {"rev-vdW-DF2": 1.26, "r²SCAN+rVV10": 1.19, "optB88-vdW": 1.28, "RPBE": 3.31, "range": "2.12 eV, 120% of their mean size (0.09 eV without RPBE)"}, "clean": {"rev-vdW-DF2": 0.18, "r²SCAN+rVV10": 0.21, "optB88-vdW": 0.17, "RPBE": 0.14}}, "top_above_the_free_molecule_eV": {"covered": {"rev-vdW-DF2": 0.39, "r²SCAN+rVV10": 0.26, "optB88-vdW": 0.04, "RPBE": 4.25, "range": "4.21 eV, 341% of their mean size (0.35 eV without RPBE)", "signs": "agree"}, "clean": {"rev-vdW-DF2": -2.43, "r²SCAN+rVV10": -2.52, "optB88-vdW": -2.61, "RPBE": 0.38}}, "rates": {"about": "By transition-state theory, at kT/h over the highest in free energy of the top and the two sides, with no tunnelling, diffusion or count of equivalent paths. Where two fragments meet, a constant is per site, and is to be multiplied by both coverages. The adsorbate's atoms vibrate harmonically on a rigid slab, with imaginary modes and those under 50 cm⁻¹ raised to that, which understates the entropy of what is loosely bound. They leave out the layer's own vibrations and the entropy of its arrangements. The products apart have no energy here, so no rise to them is counted.", "°C": [200, 300, 400], "forward": {"rev-vdW-DF2_zero_point_change_to_the_top_eV": 0.12, "rev-vdW-DF2_prefactor_over_the_top_at_300_°C_per_s": "2.5e+08", "log10_rate_constant_per_s": {"rev-vdW-DF2": [-6.1, -3.7, -2.0], "r²SCAN+rVV10": [-5.3, -3.0, -1.4], "optB88-vdW": [-6.3, -3.8, -2.1], "RPBE": [-28.0, -21.7, -17.4], "range": [22.7, 18.7, 16.0], "range_without_RPBE": [1.0, 0.8, 0.7]}}, "from_the_gas": {"about": "Of an ideal gas that is trapped at every collision, and then either leaves or takes this step, on 15 sites a nm². It assumes a free way to where the path begins, which may be a ready hole in the layer, so the real chance may be orders of magnitude lower.", "collisions_per_site_and_s_at_10_Pa": [4700.0, 4200.0, 3900.0], "log10_chance_per_collision_if_the_way_in_is_free": {"rev-vdW-DF2": [-17.3, -16.3, -15.5], "r²SCAN+rVV10": [-15.9, -15.1, -14.6], "optB88-vdW": [-13.6, -13.2, -12.9], "RPBE": [-58.4, -50.2, -44.4], "range": [44.8, 37.0, 31.5], "range_without_RPBE": [3.7, 3.1, 2.6]}}}, "in_rev-vdW-DF2": {"apart": {"Sc(Me-amd)3*": "it lies clear of the slab"}, "along_the_path": {"before": {"eV_against_the_top_on_the_structures_mesh": -0.17, "parting_Sc1–N42_Å": 2.47, "bonded": "Sc to 2 Al; N to 1 Al; N to 1 Sc"}, "top": {"eV_against_the_top_on_the_structures_mesh": 0.0, "parting_Sc1–N42_Å": 2.63, "bonded": "Sc to 1 Al; N to 1 Al; N to 1 Sc"}}, "at_the_top": {"bonds_to_the_slab_Å": {"Sc1–Al(s)": [3.09], "N36–Al(s)": [2.11], "N42–Sc(s)": [2.4]}, "own_bonds_Å": {"Sc1–N6": 2.21, "C2–N6": 1.45, "Sc1–C7": 2.65, "N6–C7": 1.34, "C7–C8": 1.51, "Sc1–N12": 2.25, "C7–N12": 1.32, "N12–C13": 1.44, "Sc1–N21": 2.23, "C17–N21": 1.45, "Sc1–C22": 2.6, "N21–C22": 1.33, "C22–C23": 1.51, "Sc1–N27": 2.2, "C22–N27": 1.34, "N27–C28": 1.44, "Sc1–N36": 2.56, "C32–N36": 1.47, "Sc1–C37": 2.71, "N36–C37": 1.36, "C37–C38": 1.51, "Sc1–N42": 2.63, "C37–N42": 1.34, "N42–C43": 1.47}, "bader_charge_e": -0.31, "bader_charges_e": {"Sc1": 1.86, "C2": 0.37, "N6": -1.19, "C7": 1.0, "C8": 0.0, "N12": -1.19, "C13": 0.36, "C17": 0.36, "N21": -1.18, "C22": 0.99, "C23": 0.0, "N27": -1.2, "C28": 0.36, "C32": 0.32, "N36": -1.32, "C37": 0.92, "C38": 0.01, "N42": -1.21, "C43": 0.31}, "work_function_eV": {"the_layer_alone": 3.52, "with_it": 2.76}, "wavenumbers_cm-1": "22 47 60 65 72 82 88 92 98 103 107 109 115 127 137 157 166 168 177 183 185 192 205 210 234 236 244 248 262 268 282 298 300 310 320 330 344 348 355 370 385 419 518 543 545 547 550 552 562 564 570 780 783 787 938 945 950 992 1001 1003 1015 1045 1056 1070 1071 1076 1085 1085 1088 1101 1104 1109 1117 1129 1131 1134 1176 1192 1335 1337 1340 1343 1366 1367 1380 1389 1395 1401 1408 1411 1415 1416 1422 1425 1433 1435 1437 1441 1443 1446 1448 1450 1453 1454 1456 1458 1463 1469 1471 1504 1534 2857 2860 2862 2865 2893 2904 2913 2915 2918 2929 2937 2945 2948 2987 2998 3002 3003 3010 3011 3013 3021 3046 3046 3050 3055 3081 3085", "to_the_nearest_spectators_Å": ["H29–H(l) 1.82", "H34–H(l) 2.07", "H31–H(l) 2.08"], "structure_Å": "Sc1 0.00 0.00 3.08; C2 0.99 0.65 6.33; H3 1.79 0.18 6.93; H4 1.39 1.61 5.95; H5 0.17 0.90 7.02; N6 0.56 -0.15 5.21; C7 -0.13 -1.29 5.39; C8 -0.36 -1.91 6.75; H9 -1.39 -1.72 7.09; H10 -0.23 -3.00 6.69; H11 0.32 -1.51 7.50; N12 -0.61 -1.81 4.27; C13 -1.44 -2.99 4.30; H14 -2.19 -2.98 5.11; H15 -1.98 -3.06 3.35; H16 -0.85 -3.92 4.41; C17 -3.14 -0.07 4.46; H18 -4.11 0.44 4.34; H19 -3.28 -1.11 4.14; H20 -2.90 -0.09 5.54; N21 -2.08 0.53 3.67; C22 -1.68 1.76 3.99; C23 -2.42 2.64 4.97; H24 -2.04 2.47 5.99; H25 -2.27 3.71 4.74; H26 -3.49 2.43 4.96; N27 -0.51 2.11 3.43; C28 0.09 3.37 3.81; H29 1.03 3.49 3.27; H30 0.31 3.43 4.89; H31 -0.54 4.24 3.56; C32 2.02 -2.79 3.45; H33 1.81 -2.60 4.52; H34 2.99 -3.31 3.38; H35 1.24 -3.46 3.08; N36 1.98 -1.56 2.66; C37 2.66 -0.48 3.14; C38 3.62 -0.60 4.30; H39 3.65 -1.60 4.74; H40 3.40 0.13 5.09; H41 4.64 -0.37 3.92; N42 2.48 0.69 2.52; C43 3.07 1.86 3.19; H44 4.16 1.76 3.33; H45 2.62 2.04 4.18; H46 2.90 2.74 2.56; Al(s) -0.14 0.03 -0.01; Al(s) 1.93 -1.88 0.57; Sc(s) 2.53 0.95 0.14; H(l) 1.84 4.68 2.15; H(l) 4.51 -2.44 2.27; H(l) -0.86 5.53 1.95"}}, "notes": ["Sc(Me-amd)3* is bound differently on the clean face (Sc to 3 Al and 1 Sc; N to 1 Sc (×2); N to 1 Al), so the two faces' values are of unlike states.", "The two faces' tops are bound in unlike ways, so their difference includes a change of path.", "In RPBE the reactant lies above the free molecule at this structure, so barriers and rates from that state mean little there."], "notes_on_the_results": {"doubts": ["Another path has a saddle in rev-vdW-DF2, at +0.89 eV from this top."]}, "run_times": ["a search for a fragment's layers with the learned potential PET-MAD (224 atoms): 5,656 s on 16 vCPUs (AMD EPYC).", "anneals by molecular dynamics, and relaxations with a learned potential, and not DFT (168 atoms): 98 s on one shared H100.", "relaxations with a learned potential, and not DFT (168 atoms): 2 s on one shared H100.", "rev-vdW-DF2 relaxation of a slab in our DFT code, 5 runs (168 atoms): 112 to 475 s each on 16 vCPUs (AMD EPYC, Intel Xeon).", "rev-vdW-DF2 single point on a slab in our DFT code, with a search for lower electronic states, 4 runs (168 to 214 atoms): 53 to 630 s each on 16 vCPUs (AMD EPYC, Intel Xeon).", "a search for a fragment's poses with the learned potential PET-MAD (158 atoms): 4,463 s on 16 vCPUs (AMD EPYC).", "a search for a step's saddles with the learned potential PET-MAD, 2 runs (158 to 214 atoms): 4,762 to 8,992 s each on 16 vCPUs (AMD EPYC).", "a search for a fragment's poses among spectators with the learned potential PET-MAD (214 atoms): 3,352 s on 16 vCPUs (AMD EPYC).", "rev-vdW-DF2 search for a saddle and its ends in our DFT code, with the learned potential PET-MAD choosing the steps (214 atoms): 4,845 s on 16 vCPUs (AMD EPYC).", "r²SCAN+rVV10 single point on a slab in our DFT code, with a search for lower electronic states, 2 runs (168 to 214 atoms): 235 to 324 s each on 16 vCPUs (Intel Xeon).", "optB88-vdW single point on a slab in our DFT code, with a search for lower electronic states, 2 runs (168 to 214 atoms): 75 to 89 s each on 16 vCPUs (Intel Xeon).", "RPBE single point on a slab in our DFT code, with a search for lower electronic states, 2 runs (168 to 214 atoms): 57 to 68 s each on 16 vCPUs (AMD EPYC).", "rev-vdW-DF2 force constants of an adsorbate by finite differences in our DFT code, 8 runs (214 atoms): 1,013 to 3,788 s each on 16 vCPUs (AMD EPYC, Intel Xeon)."]}